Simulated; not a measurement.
{"formula": "La3RuBi", "space_group": "Pm", "property": "magnetic ground state among collinear orders", "method": {"name": "r²SCAN+rVV10", "program": "dft", "known_error": "On metals with no moment on V to Ni or in an f shell in our tests, it told rightly whether a magnet has a net moment or is an antiferromagnet in 4 of 7, gave moments to 7 of 18 that have no magnetic order, and made weak magnets' moments several times too large. Its competing phases and elements may have used any of our builds. Put on one zero, their energies agreed within 0.13 meV per atom in nine of ten, but about one magnetic run in fifty ended in another state."}, "notes": ["The moments are spins alone, and a site's is that within a sphere whose radius is about 0.4 of its atom's shortest bond.", "A label such as La2 counts that element's sites, in the structure's order.", "The values with spin–orbit coupling rest on a further run, with no atom moved and the spins started along c. All the others leave it out.", "r²SCAN+rVV10 can give a metal moments that are too large, or that the real one lacks, and can choose the wrong order."], "caution": "Some of these results are doubtful; see the notes after them.", "values": {"magnetic_order": "antiferromagnetic", "kind_of_order_is_decided_in_this_method": true, "net_moment_μB_per_formula_unit": 0.0, "site_moments_μB": {"La2": [0.17, -0.17], "La3": [0.03, -0.03], "La5": [0.06, -0.06]}, "with_spin_orbit": {"sizes_of_spin_moments_μB": {"La": {"from": 0.0, "to": 0.18}}}, "without_it_on_the_same_k_points": {"sizes_of_spin_moments_μB": {"La": {"from": 0.0, "to": 0.18}}}, "list_of_orders": [{"order": "the ground state's order (spins opposed in none of the La2–La2 pairs at 8.68 Å and all at 8.81 Å)", "energy_meV_per_magnetic_atom": -27}, {"order": "spins opposed in all of the La2–La2 pairs at 8.68 Å and none at 8.81 Å", "energy_meV_per_magnetic_atom": -15.3}, {"order": "parallel spins", "energy_meV_per_magnetic_atom": 0}, {"order": "spins opposed in all of the La2–La2 pairs at 8.68 Å and all at 8.81 Å", "energy_meV_per_magnetic_atom": 0.7}]}, "structure": {"cell": {"a": 8.678, "b": 4.614, "c": 8.856, "beta": 119.72}, "sites": [["La", "1a", 0, 0, 0], ["La", "1a", 0.1972, 0, 0.5684], ["La", "1a", 0.5627, 0, 0.1433], ["La", "1b", 0.329, 0.5, 0.3162], ["La", "1b", 0.5938, 0.5, 0.837], ["La", "1b", 0.7987, 0.5, 0.5768], ["Ru", "1a", 0.4728, 0, 0.4144], ["Ru", "1a", 0.707, 0, 0.7443], ["Bi", "1b", 0.2311, 0.5, 0.8797], ["Bi", "1b", 0.9126, 0.5, 0.2638]], "relaxed_in": "r²SCAN+rVV10", "starting_structure": "a calculated one from the Alexandria database"}, "ground_state": {"method": "r²SCAN+rVV10", "program": "dft", "energy_above_hull_meV_per_atom": 60}, "notes_on_the_results": {"notes": ["By their coarse meshes of k-points, the list's energies can be several meV off.", "The crystal lies 60 meV per atom above another structure of this formula, one built by analogy with a form of La₃RuSb, in space group Pnma.", "Spins are parallel out to 8.68 Å, and opposed in all of the La2–La2 pairs at 8.81 Å and in all at 8.86 Å. The spins form alternating (001) layers, 7.7 Å apart.", "This is the lowest state found from nine collinear starts. The list's distances and energies, per magnetic atom, are from rougher runs with fewer k-points, on the structure relaxed from parallel spins. With the full k-points, and relaxed only where that promised a gain, this state lies 23 meV per magnetic atom below parallel spins. Relaxing this order promised next to no gain, so its structure is the one to which the parallel start relaxed. The list leaves out the state without moments, which lies at +31. The atoms that count as magnetic here are 1/6 of the La."]}}